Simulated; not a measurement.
{"formula": "ScAlSe3", "space_group": "Ama2", "property": "infrared spectrum", "method": {"name": "r²SCAN+rVV10, from the harmonic vibrations at Γ and the Born charges, with the response to a field in r²SCAN", "program": "dft", "known_error": "In our tests of r²SCAN on 200 measured infrared and Raman lines of 41 crystals, half of the frequencies were within 1.6% and nine in ten within 7%, soft ones worst, but no intensity was compared with a measurement."}, "notes": ["By symmetry, the optical modes are 5A2, seen in Raman spectra alone; and 9A1 + 4B1 + 9B2, seen in both Raman and infrared spectra.", "Only a few kinds of bond are examined in naming a mode's motion, so it may also stretch others.", "The lines are at their harmonic, transverse frequencies. Stability away from Γ wasn't calculated. Intensities are areas, averaged over directions and for a mole of the formula as it's written. A relative one has the largest as 100, and is null where symmetry forbids the line. Brackets give the direction of the field that is absorbed. Only the main shares of the kinetic energy are given.", "The remaining notes are on the crystal's structure and ground state.", "The gap in r²SCAN+rVV10 is typically 20 to 30% too narrow, by our tests."], "caution": "Some of these results are doubtful; see the notes after them.", "structure": {"cell": {"a": 3.863, "b": 21.444, "c": 6.375}, "sites": [["Sc", "4b", 0.25, 0.1714, 0], ["Al", "4b", 0.25, 0.3751, 0.0724], ["Se", "4b", 0.25, 0.0747, 0.7225], ["Se", "4b", 0.25, 0.2754, 0.2504], ["Se", "4b", 0.25, 0.3865, 0.7064]], "relaxed_in": "r²SCAN+rVV10", "starting_structure": "a calculated one from the Alexandria database"}, "values": {"infrared_active_lines": 22, "strongest_line_cm-1": 204, "its_intensity_km_per_mol": 531, "total_intensity_km_per_mol": 2030, "highest_polar_longitudinal_frequency_cm-1": 434, "lines": [{"frequency_cm-1": 45, "symmetry": "A2", "relative_intensity": null, "raman_active": true, "kinetic_energy": "Se 75%, Sc 16%"}, {"frequency_cm-1": 51, "symmetry": "B2 (∥ b)", "relative_intensity": 0, "raman_active": true, "kinetic_energy": "Se 81%"}, {"frequency_cm-1": 73, "symmetry": "A1 (∥ c)", "relative_intensity": 0, "raman_active": true, "kinetic_energy": "Se 84%"}, {"frequency_cm-1": 81, "symmetry": "A1 (∥ c)", "relative_intensity": 0, "raman_active": true, "kinetic_energy": "Se 90%"}, {"frequency_cm-1": 88, "symmetry": "B2 (∥ b)", "relative_intensity": 0, "raman_active": true, "kinetic_energy": "Se 82%"}, {"frequency_cm-1": 97, "symmetry": "B1 (∥ a)", "relative_intensity": 0, "raman_active": true, "kinetic_energy": "Se 76%, Al 16%"}, {"frequency_cm-1": 98, "symmetry": "A2", "relative_intensity": null, "raman_active": true, "kinetic_energy": "Se 75%, Al 17%"}, {"frequency_cm-1": 113, "symmetry": "B2 (∥ b)", "relative_intensity": 0, "raman_active": true, "kinetic_energy": "Se 90%"}, {"frequency_cm-1": 121, "symmetry": "B1 (∥ a)", "relative_intensity": 2, "raman_active": true, "kinetic_energy": "Se 97%"}, {"frequency_cm-1": 122, "symmetry": "A1 (∥ c)", "relative_intensity": 0, "raman_active": true, "kinetic_energy": "Se 78%, Sc 20%"}, {"frequency_cm-1": 124, "symmetry": "A2", "relative_intensity": null, "raman_active": true, "kinetic_energy": "Se 99%"}, {"frequency_cm-1": 155, "symmetry": "A1 (∥ c)", "relative_intensity": 2, "raman_active": true, "kinetic_energy": "Se 73%, Sc 20%"}, {"frequency_cm-1": 183, "symmetry": "A1 (∥ c)", "relative_intensity": 16, "raman_active": true, "kinetic_energy": "Se 81%, Sc 17%"}, {"frequency_cm-1": 187, "symmetry": "B2 (∥ b)", "relative_intensity": 0, "raman_active": true, "kinetic_energy": "Se 94%"}, {"frequency_cm-1": 190, "symmetry": "B2 (∥ b)", "relative_intensity": 0, "raman_active": true, "kinetic_energy": "Se 87%"}, {"frequency_cm-1": 203, "symmetry": "A2", "relative_intensity": null, "raman_active": true, "kinetic_energy": "Sc 74%, Se 26%"}, {"frequency_cm-1": 204, "symmetry": "B1 (∥ a)", "relative_intensity": 100, "raman_active": true, "kinetic_energy": "Sc 75%, Se 25%"}, {"frequency_cm-1": 218, "symmetry": "A1 (∥ c)", "relative_intensity": 60, "raman_active": true, "kinetic_energy": "Se 49%, Sc 49%"}, {"frequency_cm-1": 235, "symmetry": "B2 (∥ b)", "relative_intensity": 12, "raman_active": true, "kinetic_energy": "Sc 74%, Se 20%"}, {"frequency_cm-1": 265, "symmetry": "A1 (∥ c)", "relative_intensity": 31, "raman_active": true, "kinetic_energy": "Sc 58%, Se 35%"}, {"frequency_cm-1": 265, "symmetry": "B2 (∥ b)", "relative_intensity": 2, "raman_active": true, "kinetic_energy": "Sc 60%, Se 34%"}, {"frequency_cm-1": 317, "symmetry": "B1 (∥ a)", "relative_intensity": 60, "raman_active": true, "kinetic_energy": "Al 75%, Se 25%", "motion": "stretches Al–Se"}, {"frequency_cm-1": 317, "symmetry": "A2", "relative_intensity": null, "raman_active": true, "kinetic_energy": "Al 75%, Se 25%", "motion": "stretches Al–Se"}, {"frequency_cm-1": 344, "symmetry": "B2 (∥ b)", "relative_intensity": 30, "raman_active": true, "kinetic_energy": "Al 69%, Se 23%", "motion": "stretches Al–Se"}, {"frequency_cm-1": 359, "symmetry": "A1 (∥ c)", "relative_intensity": 0, "raman_active": true, "kinetic_energy": "Al 68%, Se 19%", "motion": "stretches Al–Se"}, {"frequency_cm-1": 401, "symmetry": "A1 (∥ c)", "relative_intensity": 66, "raman_active": true, "kinetic_energy": "Al 84%", "motion": "stretches Al–Se"}, {"frequency_cm-1": 407, "symmetry": "B2 (∥ b)", "relative_intensity": 0, "raman_active": true, "kinetic_energy": "Al 83%", "motion": "stretches Al–Se"}]}, "ground_state": {"method": "r²SCAN+rVV10", "program": "dft", "energy_above_hull_meV_per_atom": 25, "magnetic_order": "none"}, "notes_on_the_results": {"notes": ["The Born charges, as means over directions and each element's atoms, are 3.46 for Sc, 2.40 for Al and −1.95 for Se. A line's dipole needn't follow from the mean Born charges, since their principal values run from 2.08 to 4.35 for Sc, from 1.32 to 3.24 for Al and from −3.02 to −0.66 for Se.", "In this method a strain lowers the structure's energy, so it is mechanically unstable, and these values are for it undistorted.", "The remaining notes are on the crystal's structure and ground state.", "The crystal lies 25 meV per atom above another structure of this formula, one built by analogy with a form of ScGaSe₃, in space group Pnma."]}, "run_times": {"this_property": ["r²SCAN+rVV10 finite-difference Γ-point phonons with their ground state (10 atoms, 60 k-points): 69 s on 16 vCPUs (AMD EPYC).", "r²SCAN DFPT permittivity and Born charges with their ground state (10 atoms, 60 k-points, further k-points of its own for the field's response): 31 s on 16 vCPUs (AMD EPYC).", "Together these used 27 vCPU-minutes."]}}